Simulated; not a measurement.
{"material": "amorphous Ge₄₉Te₃₂Se₁₉", "nominal_atomic_percent": {"Ge": 49.0, "Se": 19.0, "Te": 32.0}, "how_its_cells_were_made": "A learned potential (a NEP) cooled 6 melts of about 100 atoms (starting temperature 1200 K) at 0.7 to 2.1 K/ps, under 0.3 GPa, and another, PET-MAD, annealed them. VASP, in r²SCAN+rVV10 without spin, then relaxed each glass's atoms and volume at 0 K. The melts were cooled under a load, which was chosen to bring six trial glasses near their measured densities. So fast a quench leaves more disorder than a real glass has, and the composition may really crystallise or unmix.", "cells": 6, "density": {"method": "The volume that VASP's r²SCAN+rVV10 gave after the learned potential's quench.", "known_error": "It was about 4% under the measured density in 32 chalcogenide glasses and films.", "g_per_cm3": 5.27}, "thermal_conductivity": {"method": "Calculated by the harmonic theory of Allen and Feldman, in r²SCAN+rVV10 without spin, by our plane-wave PAW DFT code. That relaxed each cell's atoms again at its volume, to 0.003 eV/Å, and found its force constants by perturbation theory, at 300 eV and Γ. They were interpolated to 4×4×4 wavevectors. The long-ranged forces of the Born charges are left out in every cell, and the levels there are smeared by 0.05 eV. A mode's diffusivity sums its couplings to the others by the heat flux, and we gave that sum's delta function a Gaussian's standard deviation of 0.35 to 0.37 meV, which is four spacings of the lower half of the modes. The modes have Bose–Einstein statistics, and the structure is frozen at every temperature. Anharmonicity, the long free paths of sound waves, any electrons' heat and a film's interfaces are left out.", "known_error": "It usually reads low, and it failed its check on changes. For about 35 chalcogenide glasses and films at room temperature, it gave a median of about 0.75 of the measured value, and 0.6 to 1.15 for eight in ten. Most bulk selenides read about 0.7, as did Ge₂Sb₂Te₅, the best-measured film, while one laboratory's films and two Te-rich glasses mostly read high. It followed the changes among bulk Ge–Ga–Se glasses, but among like tellurides it did worse than assuming none. Other temperatures are unchecked, and many such glasses soften or crystallise below 600 K.", "numerical_tests": "In tests on about ten chalcogenide cells, another k-point moved the value at 300 K by up to 4%, and the recommended 500 eV by about 1% at most. Leaving out the Born charges' forces lowered it by 2 to 6%. VASP's force constants, with our own sum, gave 7% more in one cell. Twice the atoms moved GeSe₂'s by −1 ± 3%.", "cautions": ["Some of these results are doubtful; see the notes after them."], "at_300_k_w_per_m_k": 0.179, "its_standard_error_over_the_cells": 0.003, "by_cell_at_300_k_w_per_m_k": {"1": 0.179, "2": 0.166, "3": 0.18, "4": 0.191, "5": 0.181, "6": 0.175}, "thermal_diffusivity_at_300_k_mm2_per_s": 0.129, "by_temperature_w_per_m_k": {"100 K": 0.163, "150 K": 0.172, "200 K": 0.176, "250 K": 0.178, "300 K": 0.179, "400 K": 0.18, "500 K": 0.18, "600 K": 0.18}, "notes_on_the_results": {"cautions": ["In cells 1 and 3, some interpolated modes away from Γ are imaginary, and are left out.", "Cell 2: Its response to a field was very uneven, or off by over 10% by the program's estimate, so it was run again without the field."]}}, "minimum_thermal_conductivity": {"method": "Cahill and Pohl's formula, for comparison, with the speeds of sound from Voigt's averages of VASP's r²SCAN+rVV10 elastic constants. For those a learned potential proposed how the ions follow a strain.", "known_error": "It reads high. For about 35 chalcogenides, the value at 300 K was a median 1.3 times the measured one, and 1.1 to 2.1 for eight in ten. Such cells' Young's moduli average about 14% under the measured ones, so the speeds are probably a little low.", "longitudinal_and_transverse_speeds_km_per_s": [2.65, 1.47], "at_300_k_w_per_m_k": 0.33, "at_high_temperature_w_per_m_k": 0.33}, "thermodynamics": {"method": "Our harmonic sums over the same r²SCAN+rVV10 modes of our DFT code, at constant volume.", "known_error": "They weren't checked against measurements. They leave out anharmonicity, expansion, the glass transition and the configurational entropy.", "heat_capacity_j_per_g_k": {"100 K": 0.205, "150 K": 0.237, "200 K": 0.251, "250 K": 0.258, "300 K": 0.263, "400 K": 0.267, "500 K": 0.269, "600 K": 0.27}, "vibrational_entropy_at_300_k_j_per_k_and_mole_of_atoms": 43.4, "zero_point_energy_mev_per_atom": 23.0}, "vibrations": {"method": "Our sums over the same harmonic r²SCAN+rVV10 modes and Allen–Feldman diffusivities of our DFT code, with the cells pooled. A participation ratio is 1 where all atoms share a mode's energy equally.", "known_error": "They weren't checked against measurements. In four cells of various glasses, VASP's wavenumbers agreed within about 5 cm⁻¹ (root mean square). So small a cell describes the lowest band poorly, and overstates a localised mode's participation ratio.", "columns": ["per cent of the modes", "their mean diffusivity in mm²/s", "per cent of the conductivity at 300 K", "their mean participation ratio at Γ"], "by_wavenumber_per_cm": {"0 to 20": [1.6, 0.656, 8.6, 0.29], "20 to 40": [8.1, 0.33, 21.5, 0.45], "40 to 60": [12.5, 0.238, 23.8, 0.48], "60 to 80": [14.0, 0.181, 20.1, 0.48], "80 to 100": [10.8, 0.121, 10.4, 0.43], "100 to 120": [6.6, 0.072, 3.7, 0.29], "120 to 140": [6.3, 0.057, 2.8, 0.24], "140 to 160": [7.4, 0.046, 2.6, 0.22], "160 to 180": [7.6, 0.043, 2.5, 0.22], "180 to 200": [7.1, 0.034, 1.8, 0.19], "200 to 220": [5.7, 0.028, 1.2, 0.14], "220 to 240": [5.6, 0.018, 0.7, 0.1], "240 to 260": [3.5, 0.011, 0.3, 0.07], "260 to 280": [2.3, 0.004, 0.1, 0.05], "280 to 300": [0.7, 0.002, 0.0, 0.04], "300 to 320": [0.1, 0.0, 0.0, 0.03]}}, "notes_on_the_results": {"remarks": ["1 of the 6 melts showed Bragg peaks at first, and ended amorphous only when cooled again, faster."]}, "run_times": ["r²SCAN+rVV10 relaxation, perturbation theory and Allen–Feldman sums in our DFT code, 6 runs (100 atoms): 712 to 1,104 s each on 16 vCPUs (AMD EPYC).", "r²SCAN+rVV10 relaxation, perturbation theory with a field and Allen–Feldman sums in our DFT code (100 atoms): 1,894 s on 16 vCPUs (AMD EPYC)."]}